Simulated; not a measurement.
{"formula": "RbCeCuBr6", "space_group": "P-1", "property": "Bader charges", "method": {"name": "r²SCAN+rVV10, with Bader's analysis of the density", "program": "our DFT code", "known_error": "In our tests on over 100 crystals, our DFT code's and VASP's mean charges of an element differed by 0.01 e in the median, and by about 0.3 e at most, in perchlorates, where our DFT code's match a calculation with all the electrons."}, "notes": ["Sites are numbered by element in the order of the structure's list, and are given only where an element's atoms differ by 0.05 e or more.", "A Bader charge is not an oxidation state: in a salt it's usually smaller, and in an alloy it also counts how the atoms share the space.", "Our own script averages the atoms' charges, and gives any maximum of the density on a bond between two like atoms of a non-metal or metalloid to those atoms.", "The remaining notes are on the crystal's structure and ground state.", "r²SCAN leaves the 4f electron of trivalent Ce at the Fermi level, which can make an insulator a metal. A partly filled 4f shell has several states in r²SCAN, and a calculation can end in one that is up to 0.1 eV per atom above the lowest. r²SCAN binds monovalent Cu in halides too weakly against divalent Cu and the metal, by 0.3 to 0.5 eV for each Cu atom in our tests against measurement. So it makes the real CuCl, CuBr and CuI unstable, and halides with less Cu too stable.", "Without a U, r²SCAN+rVV10 can turn an insulating oxide or halide with moments into a metal.", "r²SCAN+rVV10 can give a metal moments that are too large, or that the real one lacks, and can choose the wrong order."], "caution": "Some of these results are doubtful; see the notes after them.", "values": {"mean_charges_e": null}, "structure": {"cell": {"a": 6.899, "b": 6.915, "c": 14.886, "alpha": 92.65, "beta": 93.85, "gamma": 114.51}, "sites": [["Rb", "1a", 0, 0, 0], ["Rb", "1b", 0, 0, 0.5], ["Ce", "2i", 0.3554, 0.6577, 0.2495], ["Cu", "2i", 0.2773, 0.6601, 0.7698], ["Br", "2i", 0.0041, 0.6041, 0.1256], ["Br", "2i", 0.0209, 0.3176, 0.3295], ["Br", "2i", 0.3226, 0.4256, 0.6471], ["Br", "2i", 0.3553, 0.0118, 0.8518], ["Br", "2i", 0.3918, 0.9796, 0.3755], ["Br", "2i", 0.4311, 0.3634, 0.1277]], "relaxed_in": "r²SCAN+rVV10", "starting_structure": "a calculated one from the Alexandria database"}, "ground_state": {"method": "r²SCAN+rVV10", "program": "our DFT code", "energy_above_hull_meV_per_atom": 83, "magnetic_order": "ferrimagnetic", "kind_of_order_is_decided_in_this_method": false}, "notes_on_the_results": {"notes": ["A run for this analysis departs from the ground state's: a moment differs by 0.80 μB. So one of the two isn't converged, or they are in different states. For that reason its figures, which follow, don't count as the crystal's values.", "Bader charges, in e, as each element's mean: Rb +0.87, Ce +2.02, Cu +0.80 and Br −0.62.", "Where an element's atoms differ, their charges by site are: Br1 −0.65, Br2 −0.60, Br3 −0.60, Br4 −0.61, Br5 −0.66 and Br6 −0.59.", "The atoms' regions have mean volumes, in Å³, of: Rb 29.8, Ce 20.1, Cu 13.0 and Br 40.4. They leave out 5% of the cell, where the density is under 0.001 electrons per bohr³.", "The remaining notes are on the crystal's structure and ground state.", "The crystal's relaxation began in space group P-31c with 18 atoms in the primitive cell, and didn't keep that symmetry.", "The ground state's Fermi level lies less than 0.1 eV above a gap of about 0.7 eV, with 2 electrons between them for every 18 atoms, and less than 0.1 eV below a gap of about 0.8 eV, with 2 holes between them for every 18 atoms."]}, "run_times": {"this_property": ["Our DFT code, r²SCAN+rVV10 single point with Bader charges, with its SCF unconverged (36 atoms, 96 k-points, spin-polarised): 45 min on 16 vCPUs (Intel Xeon).", "Our DFT code, r²SCAN+rVV10 single point with Bader charges (36 atoms, 96 k-points, spin-polarised): 60 min on 32 vCPUs (Intel Xeon).", "Together these used 44 vCPU-hours."]}}